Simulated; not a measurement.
{"formula": "TlIn5S7", "space_group": "P2_1/m", "property": "orbital make-up of the electronic states", "method": {"name": "r²SCAN, with Löwdin's projections of the states", "program": "our DFT code", "known_error": "In our tests on 61 crystals, our DFT code and VASP agreed within 0.05 eV on a centre and 1 point on a share nine times in ten, but another choice of orbitals often changes a share by 10 to 60% of itself, and typically moves a centre by 0.1 eV, or by 0.3 for an early metal's d and 0.7 for a metal's p."}, "notes": ["Our DFT code projects the states on free atoms' orbitals, made orthogonal by Löwdin's method, and our own script averages over energy, so counts and shares are approximate.", "A shell's centre is the mean energy of the middle 80% of its filled states, over all its element's atoms, and its marks are the means around their 10% and 90% points. Its count includes its share of the bonds, so a formally empty shell has one too.", "Energies are from the valence-band top, and states are counted down to −17 eV. A shell may have gaps between its marks, so its centre is a mean and needn't be a level. Weight in a distant band can pull a mark far out, and the centre too.", "The shares of the highest filled and the lowest empty state are means over any states that are degenerate with them. Those within 0.3 eV can differ, since a flatter band nearby can outweigh that state.", "The rest of the states lies in shells that aren't named, such as most elements' outer s, or in no orbital, as between the atoms.", "These states are calculated without spin–orbit coupling, which would split In 5p and Tl 6p."], "caution": "The crystal's structure or ground state is in some doubt; see the notes after the results.", "values": {"filled_shells": {"Tl 6s": {"electrons_per_atom": 1.9, "centre_eV": -4.22, "lower_mark_eV": -6.2, "upper_mark_eV": -1.0}, "Tl 6p": {"electrons_per_atom": 0.9, "centre_eV": null, "lower_mark_eV": null, "upper_mark_eV": -1.5}, "In 5s": {"electrons_per_atom": 1.0, "centre_eV": -5.91, "lower_mark_eV": -11.6, "upper_mark_eV": -2.8}, "In 5p": {"electrons_per_atom": 1.5, "centre_eV": null, "lower_mark_eV": null, "upper_mark_eV": -1.7}, "S 3p": {"electrons_per_atom": 4.6, "centre_eV": -2.76, "lower_mark_eV": -5.6, "upper_mark_eV": -1.1}}, "shares_within_0.3_eV_of_the_valence_band_top_percent": {"S 3p": 69, "Tl 6s": 12, "In 5p": 9, "In 5s": 6, "Tl 6p": 1, "the rest": 3}, "shares_within_0.3_eV_of_the_conduction_band_bottom_percent": {"In 5s": 43, "S 3p": 32, "In 5p": 11, "Tl 6p": 6, "the rest": 8}, "shares_of_the_highest_filled_state_percent": {"S 3p": 69, "Tl 6s": 14, "In 5p": 8, "In 5s": 5, "the rest": 3}, "shares_of_the_lowest_empty_state_percent": {"In 5s": 43, "S 3p": 28, "Tl 6p": 11, "In 5p": 8, "the rest": 10}}, "structure": {"cell": {"a": 9.16, "b": 3.91, "c": 17.581, "beta": 102.28}, "sites": [["Tl", "2e", 0.0254, 0.25, 0.2244], ["In", "2e", 0.1719, 0.25, 0.0322], ["In", "2e", 0.433, 0.25, 0.3804], ["In", "2e", 0.4742, 0.25, 0.8984], ["In", "2e", 0.6806, 0.25, 0.3123], ["In", "2e", 0.8551, 0.25, 0.5454], ["S", "2e", 0.2642, 0.25, 0.7704], ["S", "2e", 0.335, 0.25, 0.5052], ["S", "2e", 0.386, 0.25, 0.1496], ["S", "2e", 0.6695, 0.25, 0.0332], ["S", "2e", 0.7444, 0.25, 0.6707], ["S", "2e", 0.9421, 0.25, 0.4108], ["S", "2e", 0.9639, 0.25, 0.9122]], "relaxed_in": "r²SCAN", "starting_structure": "a measured one from the Crystallography Open Database"}, "ground_state": {"method": "r²SCAN", "program": "our DFT code", "energy_above_hull_meV_per_atom": 0, "magnetic_order": "none"}, "notes_on_the_results": {"notes": ["Part of Tl 6p lies far down, among the s bands, which pull its lower mark down to −13.0 eV, and can pull its centre too, which comes out at −4.80 eV, so neither is given as a value.", "Part of In 5p lies far down, among the s bands, which pull its lower mark down to −13.2 eV, and can pull its centre too, which comes out at −5.78 eV, so neither is given as a value.", "The remaining notes are on the crystal's structure and ground state.", "Without spin–orbit coupling, a narrow gap in r²SCAN of a compound of Sb, Te, Hg or Tl can be too wide as well as too narrow."]}, "run_times": {"this_property": ["Our DFT code, r²SCAN single point with density of states (26 atoms, 96 k-points, 392-point k-mesh for the density of states): 1.8 min on 16 vCPUs (AMD EPYC)."]}}